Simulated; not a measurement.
{"property": "adsorption energy", "adsorbate": "Hhfac", "adsorbate_name": "hexafluoroacetylacetone (enol)", "adsorbate_formula": "C5H2F6O2", "surface": "bare α-MoO₃(010)", "series": ["Adsorption of Hhfac on bare oxides, changing the oxide"], "definition": "The energy of the slab with one adsorbate, less those of the relaxed clean slab and the free adsorbate, so that a negative one means binding. It has no zero-point, thermal or spin–orbit term.", "method": "Plane-wave PAW DFT, with a dipole correction and Gaussian smearing of 0.01 eV, extrapolated to none. r²SCAN+rVV10 relaxed the slabs at a cutoff of 570 eV with a shifted 2×2 mesh. rev-vdW-DF2, RPBE-D3, HSE06-D3 and ωB97M-V are self-consistent single points on those structures, at 510 eV (570 for ωB97M-V). D3 is the dftd3 library's, with zero damping for RPBE and Becke–Johnson damping for HSE06. The free adsorbate is in a box, at Γ, relaxed from a conformer that the learned potential OrbMol chose. The DFT code's cutoffs are the middle of a smooth edge, and its single points have its search for lower electronic states. The slab's runs have no spin, and that with the adsorbate was tested for a magnetic state.", "slab": "The slab was cut from the bulk crystal, with one double layer of octahedra, of which the lower Mo and two in three of their O are held. Its cell has 54 O and 18 Mo, and one adsorbate on one side, which is 0.77 per nm².", "search": "The learned potential PET-MAD with D3 and another learned potential proposed poses from 240 starts and 48 further moves. DFT took a few steps in 10 trials, and went on to relax 4. The search was for the whole molecule, and didn't look for its reactions, whose products may lie much lower. Starts were put in contact, so a barrier may lie between the gas and a structure here.", "known_errors": "Against 25 measured energies of small molecules on bare MgO, TiO₂ and ZnO, r²SCAN+rVV10 passed our check. It missed them by 0.12 eV on average (20% of their mean), always binding too strongly, and changes between like cases by 0.08 eV (23%). The other methods' errors in the energies were 9% in rev-vdW-DF2, 17% in RPBE-D3, 24% in HSE06-D3 and 19% in ωB97M-V. None of those adsorbates had F, so this case counts as unchecked. In 76 adsorptions of molecules on silicon and, less often, its oxide and nitride, mostly weak ones, the mean differences from our values corrected to CCSD(T) were 8% (0.05 eV) for r²SCAN+rVV10, 10% for rev-vdW-DF2, 12% for ωB97M-V, 15% for RPBE-D3 and 17% for HSE06-D3. In 70 random cases, two searches that were at least as thorough as this one differed by over 0.05 eV in five (by up to 1.2 eV, or about 50%), and in a sixth only one of them found a minimum with the molecule whole. So a lower structure is missed in a few per cent or more. In 25 cases, 1.3 to 2 times the area moved the energy by 0.02 eV on average (1%), and 0.19 at most. In 27 cases on nine crystalline faces, a slab half as thick again moved it by 0.01 eV on average (1%) and 0.08 at most, but on rutile TiO₂(110) the thickness moved it by up to 0.3 eV (12%).", "notes": ["The face's indices are those of the setting Pbnm. The slab is one sheet, which is too thin for a step that removes Mo."], "adsorption_energy_eV": {"r²SCAN+rVV10": -0.47, "rev-vdW-DF2": -0.31, "RPBE-D3": -0.27, "HSE06-D3": -0.37, "ωB97M-V": -0.46}, "agreement": "The 5 functionals agree on the sign. They span 0.20 eV, or 43% of r²SCAN+rVV10's value.", "in_r²SCAN+rVV10": {"geometry": {"about": "A bond here is a distance within 0.4 Å of the sum of two covalent radii, or 0.3 Å with H.", "binding": "No atom of it is within bonding distance of the surface, and it has no ordinary hydrogen bond.", "pair_that_comes_nearest_to_a_bond_ang": {"adsorbate F to surface Mo": 3.49}, "height_of_its_lowest_F_over_the_outermost_O_ang": 0.7, "its_most_changed_bonds_free_and_adsorbed_ang": {"C–F": [[1.345, 1.36], [1.345, 1.337], [1.337, 1.336], [1.338, 1.339]]}, "largest_move_in_the_slab_but_for_H_ang": {"O": 0.11}, "shortest_distance_to_its_periodic_images_ang": 4.13}, "parts_of_the_energy_eV": {"straining_the_slab": 0.02, "straining_the_adsorbate": 0.01, "between_its_periodic_images_without_the_slab": -0.01, "joining_the_two_in_those_shapes": -0.49}, "rVV10's_term_within_the_whole_eV": -0.37, "bader_charges_e": {"net_on_the_adsorbate's_atoms": 0.0}, "dipole_of_the_free_adsorbate_debye": 0.79, "shift_of_the_vacuum_level_on_adsorption_eV": -0.07, "other_relaxed_structures": [{"binding": "No atom of it is within bonding distance of the surface, and it has no ordinary hydrogen bond. Within the adsorbate 1 O–H bond opened and 1 O–H bond formed.", "energy_from_the_same_zero_eV": -0.46}, {"binding": "No atom of it is within bonding distance of the surface. It donates 1 hydrogen bond.", "energy_from_the_same_zero_eV": -0.46}], "structure": {"about": "In Å, from the slab's nearest atom, with z along the outward normal.", "cell_ang": [[11.036, 0.0, 0.0], [0.0, 11.71, 0.0], [0.0, 0.0, 27.0]], "adsorbate": ["O 0.64 3.73 2.89", "C 0.57 2.54 2.58", "C -0.62 1.76 2.64", "C -1.77 2.40 3.03", "O -1.84 3.67 3.33", "C -3.10 1.69 3.15", "F -2.97 0.38 2.94", "F -3.98 2.17 2.27", "F -3.61 1.87 4.38", "C 1.85 1.86 2.06", "F 1.90 2.01 0.71", "F 2.94 2.41 2.56", "F 1.87 0.55 2.32", "H -0.63 0.71 2.40", "H -0.89 4.02 3.23"], "nearest_atoms_of_the_slab": ["O 0.00 0.00 0.00", "O 3.80 4.02 0.02", "O 3.81 0.02 0.01", "O -0.03 4.00 0.01", "O -3.58 3.98 0.00", "O -3.59 0.06 0.00", "O 0.06 1.96 -1.84", "O 3.75 1.96 -1.83", "O 1.90 3.83 -2.14", "Mo 0.06 0.22 -1.65", "Mo 3.75 0.22 -1.64", "O 1.91 -0.07 -2.16", "Mo 3.75 4.13 -1.63", "Mo 0.06 4.13 -1.65"]}}, "orbital_levels_from_the_vacuum_eV": {"about": "A thin slab's edges differ from a thick crystal's, and may be those of either face. An empty level within 1.2 eV of the vacuum is left out.", "r²SCAN+rVV10": {"clean_slab_over_the_whole_zone": {"highest_filled": -8.9, "lowest_empty": -6.58}, "free_adsorbate": {"highest_filled": -7.6, "lowest_empty": -3.84}, "clean_slab_on_the_mesh": {"highest_filled": -9.01, "lowest_empty": -6.4}, "with_the_adsorbate_on_the_mesh": {"highest_filled": -7.6, "lowest_empty": -6.33, "shares_of_those_on_the_adsorbate": [0.99, 0.0]}}, "HSE06": {"clean_slab_over_the_whole_zone": {"highest_filled": -9.62, "lowest_empty": -6.35}, "free_adsorbate": {"highest_filled": -8.16, "lowest_empty": -3.49}, "clean_slab_on_the_mesh": {"highest_filled": -9.74, "lowest_empty": -6.15}, "with_the_adsorbate_on_the_mesh": {"highest_filled": -8.13, "lowest_empty": -6.09, "shares_of_those_on_the_adsorbate": [0.99, 0.0]}}}, "runs_below": "They are those on the slab with its adsorbate, and any that ran out of memory. The references' had like inputs, and are left out with their warnings. The first steps were stopped after six on purpose, which the DFT code can call a failure.", "run_times": ["relaxations with a learned potential, and not DFT (87 atoms): 23 s on one shared H100.", "search for poses with the learned potential PET-MAD-S 1.6.0 and D3 (87 atoms): 1,389 s on 16 vCPUs (AMD EPYC).", "r²SCAN+rVV10 first steps from several poses in the DFT code, 3 runs (87 atoms): 496 to 917 s each on 8 vCPUs (AMD EPYC, Intel Xeon).", "r²SCAN+rVV10 relaxation, 4 runs (87 atoms): 299 to 1,421 s each on 8 vCPUs (Intel Xeon).", "r²SCAN+rVV10 single point, 3 runs (87 atoms): 781 to 1,350 s each on 8 vCPUs (AMD EPYC, Intel Xeon).", "rev-vdW-DF2 and RPBE single points (87 atoms): 180 s on 8 vCPUs (Intel Xeon).", "run in the DFT code that needed more memory, 2 runs: 572 to 927 s each on 8 vCPUs (AMD EPYC, Intel Xeon).", "HSE06 single point (87 atoms): 447 s on 16 vCPUs (AMD EPYC).", "ωB97M-V single point (87 atoms): 1,623 s on 16 vCPUs (AMD EPYC)."]}